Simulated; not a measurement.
{"formula": "MgFe2O4", "space_group": "Imma", "property": "relaxed structure and ground state", "method": {"name": "RPBE", "program": "dft", "in_general": "The crystal is relaxed with density functional theory in a plane-wave PAW code, using RPBE, a GGA functional, with spin. DFT starts from a learned potential's guess (PET-MAD or PET-OMat) where that lies near the starting structure, and from the starting structure too where the guess goes far. A few collinear magnetic orders are tried wherever a moment survives, and the relaxation keeps the starting symmetry unless such an order lowers it. All this is at 0 K, for perfectly ordered crystals, without zero-point energy, spin–orbit coupling, a Hubbard U or long-range dispersion forces.", "caveats": ["The ground state's runs didn't search the filling of the open d or f shell, so a state of lower energy, perhaps with a gap, may have been missed.", "The real crystal is a cubic spinel that is mostly inverse, with Mg and Fe mixed on the octahedral sites. This is an ordered model of the wholly inverse one, in Imma, whose a and b axes lie at 45° to the cube's."]}, "structure": {"cell": {"a": 5.99, "b": 6.05, "c": 8.447}, "sites": [["Mg", "4a", 0, 0, 0], ["Fe", "4c", 0.25, 0.25, 0.25], ["Fe", "4e", 0, 0.25, 0.62], ["O", "8h", 0, 0.0107, 0.2511], ["O", "8i", 0.2421, 0.25, 0.0142]], "relaxed_in": "RPBE", "starting_structure": "a guess, made by putting its elements into the structure of NiFe2O4 from the Materials Project", "before_relaxation": {"space_group": "Imma", "cell": {"a": 5.936, "b": 5.939, "c": 8.341}, "sites": [["Mg", "4a", 0, 0, 0], ["Fe", "4c", 0.25, 0.25, 0.25], ["Fe", "4e", 0, 0.25, 0.6225], ["O", "8h", 0, 0.0135, 0.2477], ["O", "8i", 0.2404, 0.25, 0.0084]]}}, "values": {"volume_Å3_per_atom": 10.93, "density_g_per_cm3": 4.34, "formation_energy_eV_per_atom": -1.584, "band_gap_eV": 0.0, "magnetic_order": "ferrimagnetic", "net_spin_moment_μB_per_formula_unit": 0.0, "largest_atomic_spin_moment_μB": 3.57}, "notes_on_the_results": {"notes": ["Relaxed MgFe₂O₄: space group Imma, 14 atoms in the primitive cell, 10.93 Å³ per atom, 4.34 g/cm³", "Neighbours: Mg has 6 O (4 at 2.10 and 2 at 2.12 Å) [MgO₆ octahedron, angles 85 to 95°]. Fe1 has 6 O (2 at 1.99 and 4 at 2.08 Å) [FeO₆ octahedron]. Fe2 has 4 O at 1.92 Å [FeO₄ tetrahedron]. O1 has 3 Fe (1 at 1.92 and 2 at 2.08 Å) and 1 Mg at 2.12 Å. O2 has 2 Fe at 1.92 and 1.99 Å and 2 Mg at 2.10 Å. The shortest Fe–Fe distance is 3.00 Å, Mg–Fe 3.00 Å and Mg–Mg 3.03 Å.", "Formation energy: −1.584 eV per atom, from hcp Mg (space group P6_3/mmc), ferromagnetic bcc Fe (space group Im-3m) and O₂ molecules.", "Magnetism: ferrimagnetic, with no net moment. Spins are parallel out to 3.00 Å, and opposed in all of the Fe1–Fe2 pairs at 3.47 Å and in all at 3.55 Å. The moments within atomic spheres, whose radii are about 0.4 of each atom's shortest bond and so grow with it, are Fe1 3.57, Fe2 −3.42, O1 0.04, O2 −0.04 μB.", "This is the lowest state found from 13 collinear starts. On the structure relaxed from parallel spins, rougher runs with fewer k-points give the states these energies in meV per Fe, by the share of pairs that are opposed: this order (none of Fe1–Fe1 at 3.03 Å, all of Fe1–Fe2 at 3.42 Å, all at 3.59 Å and none of Fe2–Fe2 at 3.62 Å), −381; none of Fe1–Fe1 at 3.03 Å, all of Fe1–Fe2 at 3.42 Å, half at 3.59 Å and half of Fe2–Fe2 at 3.62 Å, −285; none of Fe1–Fe1 at 3.03 Å, none of Fe1–Fe2 at 3.42 Å, all at 3.59 Å and all of Fe2–Fe2 at 3.62 Å, −233; all of Fe1–Fe1 at 3.03 Å, half of Fe1–Fe2 at 3.42 Å, half at 3.59 Å and none of Fe2–Fe2 at 3.62 Å, −223; parallel, 0. With each relaxed and with the full k-points, this state lies 401 meV per Fe below parallel spins. The list leaves out further states, from −220 up.", "Band gap (RPBE): none, as the valence and conduction bands overlap, by at least 0.04 eV. The density of states at the Fermi level, averaged over about 0.1 eV, is 0.04 per eV per atom. Its spin polarisation is 7%, in favour of the spin of the negative moments. It is on the verge of being a half-metal, and isn't counted as one: the spin of the negative moments has a gap of 0.40 eV, with the Fermi level within 0.05 eV of its upper edge."]}, "run_times": {"this_calculation": ["The learned potential PET-OMat, first guess at the structure, which DFT may not use (14 atoms): 10 s on 4 vCPUs (AMD EPYC).", "RPBE single point, 11 runs: from 6 s (14 atoms, 5×5×5 k-mesh, light settings) to 22 s (28 atoms, 64 k-points, spin-polarised, light settings) on 4 vCPUs, summing to 2.5 min.", "RPBE single point, 6 runs (spin-polarised): from 8 s to 19 s (both of those: 28 atoms, 64 k-points, light settings) on 16 vCPUs, summing to 71 s.", "RPBE relaxation, 2 runs (14 atoms, spin-polarised): 10 s (6×6×6 k-mesh, 6 steps) and 80 s (300 k-points, 8 steps) on 16 vCPUs.", "RPBE single point with band energies, 4 runs (14 atoms, 576 k-points, spin-polarised): from 14 s (bands at 4 k-points) to 47 s (bands at 379 k-points) on 16 vCPUs (Intel Xeon), summing to 2.1 min.", "Together these used 87 vCPU-minutes."]}}